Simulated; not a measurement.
{"formula": "CsRbSiTe2S", "space_group": "C2/m", "property": "electric field gradients and quadrupole couplings", "method": {"name": "r²SCAN+rVV10", "program": "dft", "known_error": "In our tests on 74 crystals, 83 quadrupole couplings of various elements lay typically 10% from the measured ones, and within 25% four times in five, though small ones can be far off."}, "notes": ["The gradients are for atoms at rest. Vzz is the tensor's principal value of largest size. A coupling is the size of eQVzz/h, for the isotope's tabulated quadrupole moment Q (Stone, IAEA, INDC(NDS)-0833, 2021). A site's number counts its element's sites in the structure's order.", "Spin–orbit coupling is left out, which can move the gradients at and beside Te. In our tests it moved some heavy elements' by next to nothing, and Bi's in Bi₂Se₃ by over half.", "The remaining notes are on the crystal's structure and ground state.", "The gap in r²SCAN+rVV10 is typically 20 to 30% too narrow, by our tests.", "With spin–orbit coupling a gap in r²SCAN+rVV10 is usually too narrow, so it needn't be nearer the real one than the gap without."], "caution": "Some of these results are doubtful; see the notes after them.", "structure": {"cell": {"a": 14.747, "b": 7.481, "c": 10.473, "beta": 125.71}, "sites": [["Cs", "4i", 0.0811, 0, 0.3401], ["Rb", "4i", 0.2916, 0, 0.1807], ["Si", "4i", 0.3977, 0, 0.835], ["Te", "4i", 0.2102, 0, 0.7771], ["Te", "4i", 0.4042, 0, 0.6058], ["S", "4g", 0, 0.2831, 0]], "relaxed_in": "r²SCAN+rVV10", "starting_structure": "a calculated one from the Open Quantum Materials Database"}, "values": {"sites": {"Cs": {"Vzz_1e21_V_per_m2": 7.4, "asymmetry": 0.69, "isotope": "133Cs", "quadrupole_coupling_size_MHz": 0.613, "highest_NQR_line_MHz": 0.125}, "Rb": {"Vzz_1e21_V_per_m2": 3.12, "asymmetry": 0.25, "Vzz_axis": "along a", "isotope": "87Rb", "quadrupole_coupling_size_MHz": 10.1, "highest_NQR_line_MHz": 5.09}, "Si": {"Vzz_1e21_V_per_m2": -2.25, "asymmetry": 0.95}, "Te1": {"Vzz_1e21_V_per_m2": 50.4, "asymmetry": 0.17}, "Te2": {"Vzz_1e21_V_per_m2": 53.7, "asymmetry": 0.02}, "S": {"Vzz_1e21_V_per_m2": -13.1, "asymmetry": 0.52, "isotope": "33S", "quadrupole_coupling_size_MHz": 22.0, "highest_NQR_line_MHz": 11.5}}}, "ground_state": {"method": "r²SCAN+rVV10", "program": "dft", "energy_above_hull_meV_per_atom": 11, "magnetic_order": "none"}, "notes_on_the_results": {"notes": ["Where the asymmetry is near 1, Vzz's sign and axis say little."]}, "run_times": {"this_property": ["r²SCAN+rVV10 single point with electric field gradients (12 atoms, 96 k-points): 7 s on 16 vCPUs (AMD EPYC)."]}}